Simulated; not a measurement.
{"formula": "Ce2CoIn8", "space_group": "P4/mmm", "property": "a calculation that gave no result", "of": {"calculation": "a slab", "settings": {"faces": 3, "most_electrons": 2100, "hybrid_electrons": 1200, "states": true, "thickness": 12, "hybrid": false}, "face": "(1 0 0)"}, "method": {"name": "a slab, for the crystal as relaxed in r²SCAN", "program": "dft"}, "notes": ["The remaining notes are on the crystal's structure and ground state.", "r²SCAN leaves the 4f electron of trivalent Ce at the Fermi level, which can make an insulator a metal. A partly filled 4f shell has several states in r²SCAN, and a calculation can end in one that is up to 0.1 eV per atom above the lowest.", "r²SCAN can give a metal moments that are too large, or that the real one lacks, and can choose the wrong order."], "caution": "Some of these results are doubtful; see the notes after them.", "structure": {"cell": {"a": 4.657, "c": 12.237}, "sites": [["Ce", "2g", 0, 0, 0.3044], ["Co", "1a", 0, 0, 0], ["In", "2e", 0, 0.5, 0.5], ["In", "2h", 0.5, 0.5, 0.3064], ["In", "4i", 0, 0.5, 0.1174]], "relaxed_in": "r²SCAN", "starting_structure": "a measured one from the Crystallography Open Database"}, "ground_state": {"method": "r²SCAN", "program": "dft", "energy_above_hull_meV_per_atom": 0, "magnetic_order": "antiferromagnetic"}, "notes_on_the_results": {"notes": ["Those differ slightly, which adds to the error of any difference between the runs, and can by itself fail a check.", "The slab of (1 0 0) gave no values. A run needed more time or memory than it was given."]}, "run_times": {"this_calculation": ["The learned potential PET-OMat, first guess at the structure, which DFT may not use (22 atoms): 10 s on 4 vCPUs (AMD EPYC).", "The learned potential PET-OMat, screening and relaxations of candidate slabs, 3 runs (at most 96 atoms): from 34 s (1 face) to 3.2 min (9 faces) on 16 vCPUs, summing to 5.7 min.", "r²SCAN relaxation in a fixed cell, unfinished, 2 runs (88 atoms, 12 k-points, spin-polarised, cell with vacuum): 5.0 h each on 32 vCPUs (AMD EPYC).", "r²SCAN relaxation in a fixed cell, with its SCF unconverged (88 atoms, 12 k-points, spin-polarised, cell with vacuum): 47 min on 32 vCPUs (Intel Xeon).", "r²SCAN relaxation in a fixed cell, with its SCF unconverged (44 atoms, 18 k-points, spin-polarised, cell with vacuum): 45 min on 16 vCPUs (AMD EPYC).", "r²SCAN relaxation in a fixed cell, out of memory (88 atoms, 12 k-points, spin-polarised, cell with vacuum): 5 s on 32 vCPUs (AMD EPYC).", "r²SCAN relaxation in a fixed cell, 3 runs (spin-polarised, cell with vacuum): from 11 min (22 atoms, 36 k-points, 4 steps) to 2.6 h (66 atoms, 12 k-points, 5 steps) on 16 vCPUs (AMD EPYC), summing to 3.8 h.", "r²SCAN relaxation in a fixed cell (44 atoms, 18 k-points, spin-polarised, cell with vacuum, 6 steps): 2.7 h on 32 vCPUs (AMD EPYC).", "r²SCAN single point, 2 runs (spin-polarised, cell with vacuum): 7.0 min (22 atoms, 81 k-points) and 55 min (44 atoms, 45 k-points) on 16 vCPUs (AMD EPYC).", "r²SCAN single point, 2 runs (spin-polarised): 47 s (22 atoms, 486 k-points) and 1.9 min (44 atoms, 270 k-points) on 16 vCPUs.", "r²SCAN single point, with its SCF unconverged, 2 runs (66 atoms, 30 k-points, spin-polarised, cell with vacuum): 78 min to 1.7 h each on 32 vCPUs (AMD EPYC).", "r²SCAN single point, out of memory (66 atoms, 30 k-points, spin-polarised, cell with vacuum): 5 s on 32 vCPUs (AMD EPYC).", "Together these used 621 vCPU-hours."]}}